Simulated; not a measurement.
{"formula": "Hf6CuTe2", "space_group": "P-62m", "property": "orbital make-up of the electronic states", "method": {"name": "r²SCAN, with Löwdin's projections of the states", "program": "our DFT code", "known_error": "In our tests on 61 crystals, our DFT code and VASP agreed within 0.05 eV on a centre and 1 point on a share nine times in ten, but another choice of orbitals often changes a share by 10 to 60% of itself, and typically moves a centre by 0.1 eV, or by 0.3 for an early metal's d and 0.7 for a metal's p."}, "notes": ["Our DFT code projects the states on free atoms' orbitals, made orthogonal by Löwdin's method, and our own script averages over energy, so counts and shares are approximate.", "A shell's centre is the mean energy of the middle 80% of its filled states, over all its element's atoms, and its marks are the means around their 10% and 90% points. Its count includes its share of the bonds, so a formally empty shell has one too.", "Energies are from the Fermi level, and states are counted down to −12 eV, or −17 for Hf 5d, Te 5s and Te 5p. A shell may have gaps between its marks, so its centre is a mean and needn't be a level. Weight in a distant band can pull a mark far out, and the centre too.", "Densities of states are of both spins, and are converged to about 5%, except beside narrow peaks and in dips. Those at the Fermi level are averaged over about 0.1 eV, so beside a steep edge they take in its tail.", "The rest of the states lies in shells that aren't named, such as most elements' outer s, or in no orbital, as between the atoms. Most metals' empty p shells aren't projected on, so their neighbours' counts and shares take in part of that weight.", "These states are calculated without spin–orbit coupling, which would split Hf 5d and Te 5p."], "structure": {"cell": {"a": 7.542, "c": 3.771}, "sites": [["Hf", "3f", 0.4036, 0, 0], ["Hf", "3g", 0.7615, 0, 0.5], ["Cu", "1a", 0, 0, 0], ["Te", "2d", "1/3", "2/3", 0.5]], "relaxed_in": "r²SCAN", "starting_structure": "a calculated one from the Alexandria database"}, "values": {"filled_shells": {"Hf 5d": {"electrons_per_atom": 3.3, "centre_eV": -2.11, "lower_mark_eV": -6.0, "upper_mark_eV": -0.4}, "Cu 3d": {"electrons_per_atom": 9.5, "centre_eV": -3.94, "lower_mark_eV": -4.1, "upper_mark_eV": -3.1}, "Te 5s": {"electrons_per_atom": 1.5, "centre_eV": -13.61, "lower_mark_eV": -14.1, "upper_mark_eV": -11.1}, "Te 5p": {"electrons_per_atom": 4.1, "centre_eV": -5.53, "lower_mark_eV": -7.0, "upper_mark_eV": -3.2}}, "states_at_the_fermi_level_per_eV_per_atom": 0.38, "mean_states_per_eV_per_atom_in_ranges_from_the_fermi_level": {"−1.5 to 0 eV": 0.82, "−0.3 to 0 eV": 0.52, "0 to 0.3 eV": 0.39, "0 to 1.5 eV": 0.69}, "shares_at_the_fermi_level_percent": {"Hf 5d": 87, "Cu 3d": 4, "Te 5p": 2, "the rest": 7}, "states_at_the_fermi_level_per_eV_per_atom_of_its_element": {"Hf 5d": 0.5, "Cu 3d": 0.14, "Te 5s": 0.006, "Te 5p": 0.031}}, "ground_state": {"method": "r²SCAN", "program": "our DFT code", "energy_above_hull_meV_per_atom": 20, "magnetic_order": "none"}, "notes_on_the_results": {"notes": ["Within 1.5 eV of the Fermi level the density of states, per eV and atom and averaged over about 0.1 eV, is highest (1.28) at −1.10 eV. It stays above half of that from −1.73 to −0.38 eV, which reaches beyond those 1.5 eV. Within 1.5 eV of the Fermi level it is lowest (0.33) at +0.10 eV."]}, "run_times": {"this_property": ["Our DFT code, r²SCAN single point with density of states (9 atoms, 360 k-points, 1,700-point k-mesh for the density of states): 36 s on 16 vCPUs (AMD EPYC)."]}}